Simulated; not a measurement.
{"formula": "Pb2TiGeO6", "space_group": "P4mm", "property": "effective masses", "method": {"name": "r²SCAN without spin–orbit coupling or phonons, as the bare bands' conductivity masses, averaged over each edge's carriers at 300 K", "program": "The DFT code and BoltzTraP2 26.3.1", "known_error": "Without spin–orbit coupling, masses in compounds of Tl, Pb, Bi, Po or At can be far off, and in our tests on two lead chalcogenides were about four times the measured ones or more."}, "notes": ["A carrier's mass is the harmonic mean over directions.", "The distance to the next band is the least at one k-point, among the states within 0.1 eV of the edge.", "Spin–orbit coupling on its heavy atoms can change the masses markedly.", "The remaining notes are on the crystal's structure and ground state.", "The gap in r²SCAN is typically 20 to 30% too narrow, by our tests."], "caution": "Some of these results are doubtful; see the notes after them.", "values": {"electron_mass_mₑ": 1.5, "electron_masses_by_direction_mₑ": {"in the ab plane": 1.5, "along c": 1.4}, "electron_density_of_states_mass_mₑ": 1.4, "effective_density_of_conduction_states_at_300_K_per_cm3": 4e+19, "conduction_bottom_at": "Γ", "distance_to_the_next_conduction_band_eV": 0.48, "hole_mass_mₑ": 0.63, "hole_masses_by_direction_mₑ": {"in the ab plane": 0.49, "along c": 1.6}, "hole_density_of_states_mass_mₑ": 1.1, "effective_density_of_valence_states_at_300_K_per_cm3": 3e+19, "valence_top_at": "M", "distance_to_the_next_valence_band_eV": 0.0}, "structure": {"cell": {"a": 5.272, "c": 4.706}, "sites": [["Pb", "2c", 0.5, 0, 0], ["Ti", "1a", 0, 0, 0.4629], ["Ge", "1b", 0.5, 0.5, 0.4626], ["O", "1a", 0, 0, 0.832], ["O", "1b", 0.5, 0.5, 0.8334], ["O", "4d", 0.2556, 0.2556, 0.3534]], "relaxed_in": "r²SCAN", "starting_structure": "a calculated one from the Alexandria database"}, "ground_state": {"method": "r²SCAN", "program": "dft", "energy_above_hull_meV_per_atom": 51, "magnetic_order": "none"}, "notes_on_the_results": {"notes": ["Two bands meet at the valence top, to within 5 meV.", "HSE06 puts the conduction bottom at M, so the electrons' masses may differ from these."]}, "run_times": {"this_property": ["r²SCAN single point with band energies, 4 runs (10 atoms, 72 k-points): from 11 s (bands at 54 k-points) to 24 s (bands at 107 k-points) on 4 vCPUs (Intel Xeon), summing to 65 s.", "r²SCAN single point with band energies, 2 runs (10 atoms, 72 k-points, bands at 320 k-points): 6 to 19 s each on 16 vCPUs.", "BoltzTraP2, band interpolation and Boltzmann transport (10 atoms, 4 bands, 315 irreducible k-points): 13 s on 4 vCPUs (Intel Xeon).", "Together these used 12 vCPU-minutes."]}}